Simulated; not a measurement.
{"formula": "Sr4TeS3", "space_group": "R-3m", "property": "electronic permittivity and Born charges", "method": {"name": "HSE06 perturbation theory, with the ions held, on the structure from r²SCAN+rVV10", "program": "dft", "known_error": "In our tests of HSE06 on 19 crystals without moments, the electronic permittivity was typically 2% from the measured one, and at worst 35% too low."}, "notes": ["The indices and the reflectance, at normal incidence, hold well below the gap and above the vibrations, and the polarisability is by Clausius and Mossotti's relation. A single permittivity is a mean over directions, and the single index and the reflectance follow from the mean electronic permittivity. The principal indices are listed lowest first, and the birefringence is their spread.", "Tensors have x along a and y in the plane of a and b, and a Born tensor is that of the atom at its site's listed position, with a row for each direction of the field. An element's sites are numbered in the structure's order.", "The structure's stability wasn't tested in HSE06.", "The values leave out spin–orbit coupling.", "The remaining notes are on the crystal's structure and ground state.", "The gap in r²SCAN+rVV10 is typically 20 to 30% too narrow, by our tests.", "With spin–orbit coupling a gap in r²SCAN+rVV10 is usually too narrow, so it needn't be nearer the real one than the gap without."], "caution": "Some of these results are doubtful; see the notes after them.", "structure": {"cell": {"a": 4.357, "c": 42.986}, "sites": [["Sr", "6c", 0, 0, 0.127], ["Sr", "6c", 0, 0, 0.3812], ["Te", "3a", 0, 0, 0], ["S", "3b", 0, 0, 0.5], ["S", "6c", 0, 0, 0.2459]], "relaxed_in": "r²SCAN+rVV10", "starting_structure": "a calculated one from the Alexandria database"}, "values": {"electronic_permittivity": 4.56, "refractive_index": 2.14, "principal_refractive_indices": [2.122, 2.142, 2.142], "birefringence": 0.02, "reflectance_below_the_gap": 0.131, "electronic_polarisability_Å3_per_formula_unit": 30.5, "electronic_permittivity_tensor": [[4.59, 0, 0], [0, 4.59, 0], [0, 0, 4.5]], "born_charges_e": [{"site": "Sr1", "mean": 2.43, "tensor": [[2.39, 0, 0], [0, 2.39, 0], [0, 0, 2.51]]}, {"site": "Sr2", "mean": 2.3, "tensor": [[2.31, 0, 0], [0, 2.31, 0], [0, 0, 2.28]]}, {"site": "Te", "mean": -2.14, "tensor": [[-2.17, 0, 0], [0, -2.17, 0], [0, 0, -2.1]]}, {"site": "S1", "mean": -2.44, "tensor": [[-2.4, 0, 0], [0, -2.4, 0], [0, 0, -2.51]]}, {"site": "S2", "mean": -2.44, "tensor": [[-2.43, 0, 0], [0, -2.43, 0], [0, 0, -2.48]]}]}, "ground_state": {"method": "r²SCAN+rVV10", "program": "dft", "energy_above_hull_meV_per_atom": 31, "magnetic_order": "none"}, "notes_on_the_results": {"notes": ["Those differ slightly, which adds to the error of any difference between the runs, and can by itself fail a check.", "The field's k-mesh was a little too coarse. So HSE06's response is corrected by two thirds of the change that r²SCAN shows from that mesh to a converged one, since HSE06's electronic permittivity changed by about that share in our tests. Uncorrected, the mean electronic permittivity is 4.47."]}, "run_times": {"this_property": ["HSE06 single point (8 atoms, 16 k-points): 6 s on 16 vCPUs (AMD EPYC).", "HSE06 DFPT permittivity and Born charges with their ground state (8 atoms, 16 k-points): 4.5 min on 16 vCPUs (AMD EPYC).", "r²SCAN DFPT permittivity and Born charges with their ground state (8 atoms, 16 k-points): 81 s on 4 vCPUs (Intel Xeon).", "r²SCAN DFPT permittivity and Born charges with their ground state (8 atoms, 100 k-points, further k-points of its own for the field's response): 15 s on 16 vCPUs (AMD EPYC).", "Together these used 82 vCPU-minutes."]}}